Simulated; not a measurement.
{"step": "Mo(NH2)F* → Mo(NH)F* + H*", "face": "β-Mo₂N(001)", "about": "Part of a network of reactions for the thermal atomic layer deposition of Mo2N on itself. The slab was cut from the crystal at rev-vdW-DF2's lattice (a = 4.244, c = 7.987 Å), and is 10.3 Å thick, with its lowest 67% of atoms held and Mo and N outermost. In rev-vdW-DF2 it had the lowest surface energy of 12 endings with the film's own formula, of 8 low-index faces that aren't polar, each in its smallest cell. In rev-vdW-DF2's tests of this slab with Cl, CO and an adatom, a finer k-mesh than the energies' moved an energy of adsorption by up to 0.03 eV (1.3%), a wider cell (where the site was the same) by 0.01 eV (0.4%), and more held layers by 0.01 eV (0.6%), where the percentages are of those energies' mean size. In rev-vdW-DF2 3.5% of the bulk crystal's phonon modes are imaginary, down to 125i cm⁻¹, so it may distort, though this slab didn't. By that functional's static energies this ending would take up more N wherever the film is stable, so a lone fragment here binds to a face that would probably be partly covered. Vibrations are taken on a rigid slab, so by the reduced mass the stretch of a bond to one of its N, other than H's, can be a quarter or more too low. The film is taken to be this form of the crystal, though it may grow in another, or be amorphous.", "method": "Plane-wave PAW DFT in our DFT code. rev-vdW-DF2 made the structures and vibrations, from starts that learned potentials proposed, and r²SCAN+rVV10, optB88-vdW and RPBE are single points on those structures. optB88-vdW is close kin to rev-vdW-DF2, so their agreement shows little, and RPBE has no dispersion, so it binds large fragments too weakly. A star marks what is adsorbed. Each fragment is alone in its cell on a clean face, where a film that grows is crowded and rough. Energies are electronic, with no zero-point energy unless they say so. The slab is Mo72N36, with its lowest 72 atoms held, in a cell of 1.08 nm² by 25 Å, with a dipole correction. Its k-mesh is 2×2 shifted for structures and 3×3 shifted for energies, which are extrapolated from a Gaussian smearing of 0.2 eV. Each energy had a search for lower electronic states. rev-vdW-DF2's also tested for a magnet, and the other methods have spin only where it found one. Wavenumbers are with the slab held still, so by the reduced mass the stretch of a bond to one of its atoms is too low, by up to about half where that atom is much the lighter. Reactants and products are each at their lowest found, and apart, from runs that aren't among those timed here. Atoms count as bonded within 1.22 times the sum of their covalent radii plus 0.1 Å, and hollows of different stacking aren't told apart.", "search": "The learned potential PET-MAD began 18 scans and 40 guesses with the bonds half made, and refined the lowest, which it also tried at 24 other places. Another learned potential climbed from 32 copies of the lowest tops. DFT tried 2 of the lowest paths, and a lower one may exist. Moves between sites and conformers are taken to be faster than the step. One calculator jumped between all these structures, which is the likely cause of any warning on its trajectory's energy.", "known_errors": ["Against 15 barriers of small molecules on Ru, Rh, Ir and NiAl, derived from measurements (three are those of functionals that match molecular beams, one of them RPBE), the mean absolute error was 0.41 eV (46% of the mean size) in rev-vdW-DF2, 0.50 (55%) in r²SCAN+rVV10, 0.35 (39%) in optB88-vdW and 0.16 (18%) in RPBE. On average rev-vdW-DF2 put the 7 from the gas 0.56 eV (77%) too low, the 5 splittings on the surface 0.29 eV (31%) too low and the 3 recombinations 0.28 eV (22%) too high. In rev-vdW-DF2, 29 differences between them of over 0.2 eV (0.87 on average) were 58% off, and 86% had the right sign. So rev-vdW-DF2 missed our pass mark (0.2 eV and 25%, with differences under 50% off and 85% right in sign). RPBE met it. Trends between faces are barely tested. No measured case had a halogen, a precursor or a large ligand, or was on Mo or a silicide.", "In all 26 whole reactions that were checked against tabulated enthalpies (of metal halides, carbonyls and RuO₄), all four methods put the way from the gaseous precursor to the film too far uphill, by a mean 1.6 to 1.9 eV a molecule (47% to 57% of the mean size). Their spread doesn't show this error, and how it's shared among the steps is unknown.", "A random 162 steps were searched again on PET-MAD alone, about three times as hard and from another seed. In rev-vdW-DF2 its top was over 0.1 eV lower (about 14% of a typical barrier) in 24, and that much higher in 11. Only 10 of the lower ones were converged saddles that lead to the products, and those were at most 0.5 eV lower.", "As a test of the program alone, VASP made r²SCAN+rVV10 single points on the same structures for 1099 steps of smaller fragments without spin. Its barriers differed from our DFT code's by a mean 0.004 eV (0.6% of their mean size), and by at most 0.03."], "outcome": "The top is a saddle that was converged on DFT's forces, with a negative curvature along its mode. DFT relaxations from its two sides gave the structures before and after it. Those could stop at 0.05 eV/Å, so either may be a shelf and no true minimum.", "top_above_the_reactants_eV": {"rev-vdW-DF2": 1.07, "r²SCAN+rVV10": 1.14, "optB88-vdW": 1.17, "RPBE": 1.17, "range": "0.10 eV, 9% of their mean size (0.10 eV without RPBE)"}, "reaction_energy_eV": {"rev-vdW-DF2": -0.21, "r²SCAN+rVV10": -0.19, "optB88-vdW": -0.11, "RPBE": -0.11, "range": "0.10 eV, 65% of their mean size (0.10 eV without RPBE)", "signs": "agree"}, "rates": {"about": "By transition-state theory, at kT/h over the highest in free energy of the top and the two sides, with no tunnelling, diffusion or count of equivalent paths. Where two fragments meet, a constant is per site, and is to be multiplied by both coverages. The adsorbate's atoms vibrate harmonically on a rigid slab, with imaginary modes and those under 50 cm⁻¹ raised to that, which understates the entropy of what is loosely bound.", "°C": [200, 300, 400], "forward": {"rev-vdW-DF2_zero_point_change_to_the_top_eV": -0.2, "rev-vdW-DF2_prefactor_over_the_top_at_300_°C_per_s": "1.1e+13", "log10_rate_constant_per_s": {"rev-vdW-DF2": [3.7, 5.4, 6.6], "r²SCAN+rVV10": [3.0, 4.8, 6.1], "optB88-vdW": [2.6, 4.5, 5.8], "RPBE": [2.6, 4.5, 5.8], "range": [1.1, 0.9, 0.8], "range_without_RPBE": [1.1, 0.9, 0.8]}}, "backward": {"rev-vdW-DF2_zero_point_change_to_the_top_eV": 0.01, "rev-vdW-DF2_prefactor_over_the_top_at_300_°C_per_s": "7.2e+12", "log10_rate_constant_per_s": {"rev-vdW-DF2": [-1.0, 1.4, 3.1], "r²SCAN+rVV10": [-1.4, 1.1, 2.8], "optB88-vdW": [-0.9, 1.5, 3.2], "RPBE": [-1.0, 1.4, 3.2], "range": [0.5, 0.4, 0.4], "range_without_RPBE": [0.5, 0.4, 0.4]}}}, "in_rev-vdW-DF2": {"apart": {"Mo(NH2)F*": "Mo to 4 Mo; F to 1 Mo; N to 1 Mo", "Mo(NH)F*": "Mo to 4 Mo; F to 1 Mo; N to 1 Mo", "H*": "H to 4 Mo"}, "along_the_path": {"before": {"eV_against_the_top_on_the_structures_mesh": -1.04, "parting_N3–H5_Å": 1.03, "bonded": "Mo to 4 Mo; F to 1 Mo; N to 1 Mo"}, "top": {"eV_against_the_top_on_the_structures_mesh": 0.0, "parting_N3–H5_Å": 1.42, "bonded": "Mo to 4 Mo; F to 1 Mo; N to 1 Mo; H to 1 Mo"}, "after": {"eV_against_the_top_on_the_structures_mesh": -1.25, "parting_N3–H5_Å": 2.97, "bonded": "Mo to 4 Mo; F to 1 Mo; N to 1 Mo; H to 4 Mo"}}, "at_the_top": {"bonds_to_the_slab_Å": {"Mo1–Mo(s)": [2.56, 2.71, 2.76, 2.85], "F2–Mo(s)": [2.19], "N3–Mo(s)": [2.13], "H5–Mo(s)": [1.91]}, "own_bonds_Å": {"Mo1–F2": 2.0, "Mo1–N3": 1.93, "N3–H4": 1.02}, "bader_charge_e": -0.71, "bader_charges_e": {"Mo1": 0.75, "F2": -0.69, "N3": -1.13, "H4": 0.37, "H5": -0.01}, "work_function_eV": {"clean": 4.15, "with_it": 3.94}, "d_band_centre_of_the_bonded_atoms_when_clean_eV": -0.3, "largest_move_of_a_slab_atom_Å": 0.18, "wavenumbers_cm-1": "1327i 104 126 182 189 236 258 396 486 516 632 653 996 1335 3387", "structure_Å": "Mo1 0.00 0.00 1.52; F2 -1.46 -1.32 1.88; N3 1.32 1.37 1.84; H4 1.30 2.15 2.50; H5 2.55 1.74 1.22; Mo(s) 1.39 1.55 -0.28; Mo(s) -1.63 -1.48 -0.29; Mo(s) -1.51 1.44 -0.21; Mo(s) 1.27 -1.40 -0.20"}}, "doubts": ["Some of these results are doubtful; see the notes after them."], "notes_on_the_results": {"doubts": ["The top had the program's warning on its electronic state: density in vacuum."]}, "run_times": ["a search for a fragment's poses with the learned potential PET-MAD (113 atoms): 716 s on 16 vCPUs (Intel Xeon).", "a search for a step's saddles with the learned potential PET-MAD (113 atoms): 473 s on 16 vCPUs (AMD EPYC).", "rev-vdW-DF2 search for a saddle and its ends in our DFT code, with the learned potential PET-MAD choosing the steps (113 atoms): 1,079 s on 16 vCPUs (Intel Xeon).", "rev-vdW-DF2 relaxation of a slab in our DFT code (108 atoms): 56 s on 16 vCPUs (AMD EPYC).", "rev-vdW-DF2 single point on a slab in our DFT code, with a search for lower electronic states, 3 runs (108 to 113 atoms): 35 to 603 s each on 16 vCPUs (AMD EPYC, Intel Xeon).", "r²SCAN+rVV10 single point on a slab in our DFT code, with a search for lower electronic states, 2 runs (108 to 113 atoms): 264 to 332 s each on 16 vCPUs (AMD EPYC, Intel Xeon).", "optB88-vdW single point on a slab in our DFT code, with a search for lower electronic states, 2 runs (108 to 113 atoms): 84 to 247 s each on 16 vCPUs (AMD EPYC, Intel Xeon).", "RPBE single point on a slab in our DFT code, with a search for lower electronic states, 2 runs (108 to 113 atoms): 59 to 180 s each on 16 vCPUs (AMD EPYC, Intel Xeon).", "searches for saddles and their ends with a learned potential, and not DFT (113 atoms): 18 s on one shared H100.", "rev-vdW-DF2 force constants of an adsorbate by finite differences in our DFT code (113 atoms): 679 s on 16 vCPUs (AMD EPYC)."]}